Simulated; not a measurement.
{"material": "amorphous SiO₂/largely crystalline HfO₂ with an oxide layer of 75% In and 25% Ho", "family": "dipole layers between amorphous silica and largely crystalline hafnia", "design": {"dopant": "Ho", "codopant": "In", "share": 75}, "added_cations_1e14_per_cm2": {"Ho": 1.81, "In": 5.44}, "method": "Learned potentials made this structure. NEP89 quenched the two films, and PET-MAD relaxed them, and then, with every mass set to 25 u, melted the middle of the stack at 5000 K, held it at 3200 K for 4.5 ps, cooled it to 1400 K in 9 ps and then to 100 K, and relaxed it. r²SCAN in our DFT code at 500 eV (PAW, Γ point, dipole correction) then relaxed it for up to 12 steps, towards 0.12 eV/Å. Atoms tagged 0 stayed where the potentials put them, and those tagged 2 moved as one body. The undoped stacks' and crystalline oxides' values were calculated beforehand in our DFT code, with the same PAW files. A threshold shift is the vacuum step of a blank, which is the same stack with a layer of HfO₂, less this stack's. The learned potential is poor for open 4f shells, so it melted Y in place of Ho, and only the DFT relaxation tells the two apart. There Ho is trivalent, with its 4f electrons held in the core, so their levels are left out of the gap.", "check_against_measurements": "This method missed its check: for six elements, differences between mean shifts were 0.32 V off, where 0.25 was allowed and predicting no change gives 0.44. That supports a large change's direction, and not its size. The other quantities are unchecked. No measured shift was compared for Ho. No measured shift was compared for In.", "limits": "There is no silicon channel, gate metal or fixed charge, and the layer was put at the interface by hand. The potentials have no explicit long-range electrostatics. PET-MAD's energies favour large dipoles more than r²SCAN's do, so it probably exaggerates differences between layers. The slab's free faces can set its gap. The melt's height is fixed by an assumed volume for each oxide, which the added thickness mostly repeats.", "note": "This is one small glass. Its step scatters from glass to glass by 0.6 to 1.2 V, depending on the layer, so only the mean of many is a prediction. A state's shares are as our DFT code divides it among the atoms, and another division would give other shares.", "caution": "Some of these results are doubtful; see the notes after them.", "zero_of_the_shifts": "The blank only adds HfO₂ to HfO₂, which should shift nothing, yet its vacuum step lies 0.26 ± 0.05 V from that of the stack with no layer, for an unknown cause. So the zero of these shifts is unsure by about that much, and those from the blank were mostly more negative than the measured ones. This layer's mean shift is negative from the blank and positive from the stack with no layer, so the calculation doesn't show which way it moves a threshold.", "threshold_shift_of_all_cells_V": {"mean": -0.193, "standard_error": 0.067, "cells": 126, "mean_from_the_stack_with_no_layer": 0.059}, "r2SCAN": {"vacuum_step_hafnia_less_silica_eV": -2.173, "slab_gap_eV": 3.733, "highest_filled_state_shares": {"O": 0.95, "Si": 0.03, "Hf": 0.0, "In": 0.02, "Ho": 0.0}, "lowest_empty_state_shares": {"O": 0.59, "Si": 0.03, "Hf": 0.07, "In": 0.28, "Ho": 0.03}, "threshold_shift_V": 1.223, "largest_force_left_eV_per_angstrom": 0.102, "dopants": {"Ho": {"effective_coordination_number": 5.78, "oxygen_bond_angstrom": 2.303, "share_of_its_oxygens_on_Si": 0.17, "share_of_its_oxygens_on_Hf": 0.75}, "In": {"effective_coordination_number": 4.36, "oxygen_bond_angstrom": 2.093, "share_of_its_oxygens_on_Si": 0.48, "share_of_its_oxygens_on_Hf": 0.48}}, "Si_O_Si_bridges": 43, "oxygens_on_one_Si": 10, "O_O_bonds": 0}, "structure_from_the_learned_potentials": {"cell_angstrom": [10.5, 10.5, 29.0], "elements": "O O O O Si O O Si O O O Si O O Si O O Si O O O O O O O O O O Si O Si O Si O O Si O Si O O O O Si O Si O O Si O O Si Si Si O O Si O O O O O Si Si O Si Si O Si Si Si O O O O O O O O O O Hf Hf Hf Hf Hf O Hf O O Hf Hf O O O O O O O O Hf O O O Hf Hf O Hf O O Hf Hf O Hf O O Hf O O O O O O Hf O O Hf Hf Hf O O Hf Hf Hf O Hf O O O O O O O O O In In O In O O O Ho O O In In O O Ho In O O O O", "tags": "01000010101100001000110010110110011101110110101010101000111111100011011021212121222121112212122222112212122111122221211112211211211122221111122111111111111111111111", "positions_angstrom": [[1.927, 1.31, 7.628], [8.103, 9.278, 13.607], [3.949, 4.829, 5.857], [0.362, 1.265, 5.507], [1.901, 1.433, 5.995], [4.692, 8.739, 5.373], [8.473, 5.914, 12.096], [2.369, 4.428, 5.987], [9.911, 2.912, 11.683], [0.579, 6.617, 7.431], [9.139, 4.027, 13.865], [7.335, 6.169, 10.949], [9.398, 4.539, 7.208], [5.057, 4.369, 8.058], [8.849, 8.543, 6.053], [2.846, 0.21, 5.481], [0.825, 9.245, 12.134], [0.757, 1.27, 8.745], [10.086, 7.746, 5.332], [2.122, 8.178, 5.852], [9.014, 10.277, 11.321], [10.132, 6.502, 14.189], [7.41, 8.107, 5.42], [7.438, 3.297, 8.433], [5.305, 2.69, 10.063], [5.612, 6.641, 6.667], [4.88, 7.813, 9.371], [3.421, 6.439, 10.975], [5.364, 5.053, 6.627], [1.57, 4.625, 11.454], [2.92, 1.412, 13.182], [6.166, 9.104, 7.491], [8.04, 3.655, 6.956], [1.882, 2.236, 12.246], [4.083, 4.419, 12.546], [9.329, 7.325, 9.023], [9.86, 1.13, 7.94], [8.69, 2.911, 12.748], [3.799, 0.687, 11.956], [0.941, 2.659, 9.659], [2.357, 2.89, 5.434], [7.925, 7.164, 9.817], [8.796, 5.623, 13.681], [6.804, 4.389, 6.146], [0.961, 3.113, 11.242], [1.598, 4.3, 7.443], [1.888, 8.033, 15.375], [5.981, 8.136, 6.183], [6.432, 0.206, 12.056], [1.528, 5.65, 5.232], [4.991, 10.251, 11.382], [9.491, 1.085, 6.353], [6.085, 3.78, 9.207], [8.904, 10.156, 5.901], [3.611, 9.394, 7.679], [0.962, 7.053, 5.914], [4.292, 2.124, 13.819], [10.24, 8.318, 9.899], [10.012, 5.773, 9.274], [0.799, 0.128, 9.886], [6.651, 4.947, 10.176], [8.004, 10.489, 12.593], [4.696, 7.419, 10.928], [8.875, 8.168, 7.627], [4.966, 9.235, 8.57], [0.256, 5.11, 7.946], [6.054, 6.886, 11.639], [2.908, 5.366, 12.102], [3.306, 9.262, 6.079], [10.446, 9.613, 10.837], [5.13, 10.335, 9.753], [8.444, 2.309, 6.133], [2.57, 6.582, 23.706], [2.54, 0.192, 20.139], [2.565, 1.333, 23.709], [6.139, 7.956, 19.188], [6.067, 9.022, 23.764], [9.567, 2.643, 19.822], [4.314, 1.372, 21.754], [7.843, 5.45, 18.078], [9.568, 5.211, 22.234], [4.318, 2.626, 23.338], [0.819, 7.874, 23.336], [9.474, 4.045, 18.322], [7.816, 7.875, 23.336], [0.906, 8.264, 18.037], [0.649, 6.852, 19.601], [9.696, 0.132, 19.979], [7.817, 1.375, 21.753], [0.818, 2.624, 23.337], [0.858, 1.675, 19.648], [2.568, 9.023, 23.768], [9.354, 7.962, 19.475], [0.819, 4.096, 21.948], [0.814, 1.374, 21.752], [2.568, 3.774, 23.766], [9.566, 6.579, 23.706], [7.815, 6.625, 21.751], [0.119, 5.727, 17.999], [2.519, 9.381, 18.546], [6.066, 6.582, 23.706], [9.568, 3.77, 23.759], [2.589, 6.278, 13.436], [2.57, 10.461, 22.239], [9.687, 9.552, 17.906], [6.067, 1.333, 23.709], [6.067, 5.211, 22.235], [7.263, 3.309, 12.227], [9.532, 5.448, 20.168], [7.766, 6.737, 19.655], [4.207, 1.483, 19.68], [7.817, 9.348, 21.948], [6.068, 10.462, 22.238], [9.568, 9.019, 23.759], [6.068, 3.773, 23.763], [7.948, 1.211, 19.657], [4.315, 6.623, 21.749], [6.039, 0.575, 20.117], [7.705, 10.126, 18.292], [3.923, 8.113, 17.781], [6.003, 5.469, 20.066], [4.317, 4.096, 21.949], [4.317, 7.873, 23.336], [6.2, 3.416, 16.121], [2.104, 0.906, 14.473], [7.818, 2.626, 23.337], [5.819, 9.445, 17.66], [6.172, 4.291, 17.903], [4.318, 9.346, 21.949], [2.584, 5.467, 19.783], [2.771, 4.102, 18.102], [4.298, 6.783, 19.492], [9.569, 10.461, 22.236], [0.821, 9.347, 21.95], [2.568, 5.211, 22.236], [7.817, 4.098, 21.947], [4.175, 0.151, 18.105], [2.921, 2.618, 16.673], [2.58, 2.714, 19.838], [2.573, 7.972, 19.963], [5.867, 8.253, 16.085], [9.568, 1.329, 23.709], [0.816, 6.622, 21.752], [6.154, 0.614, 16.295], [7.855, 1.857, 16.201], [1.199, 7.79, 13.405], [9.476, 0.509, 16.489], [4.648, 1.98, 15.843], [7.512, 2.731, 18.405], [8.496, 1.385, 13.41], [9.426, 3.196, 16.491], [3.693, 6.854, 15.822], [1.058, 0.369, 17.998], [0.88, 3.161, 18.119], [7.692, 8.048, 15.128], [5.318, 2.923, 12.072], [4.718, 3.106, 18.638], [4.555, 5.565, 17.776], [0.838, 1.793, 16.157], [0.431, 6.771, 16.242], [4.451, 8.779, 11.798], [2.266, 5.469, 16.604], [9.226, 8.134, 16.536], [7.579, 6.094, 14.615]]}, "structure_after_r2SCAN": {"cell_angstrom": [10.5, 10.5, 29.0], "elements": "O O O O Si O O Si O O O Si O O Si O O Si O O O O O O O O O O Si O Si O Si O O Si O Si O O O O Si O Si O O Si O O Si Si Si O O Si O O O O O Si Si O Si Si O Si Si Si O O O O O O O O O O Hf Hf Hf Hf Hf O Hf O O Hf Hf O O O O O O O O Hf O O O Hf Hf O Hf O O Hf Hf O Hf O O Hf O O O O O O Hf O O Hf Hf Hf O O Hf Hf Hf O Hf O O O O O O O O O In In O In O O O Ho O O In In O O Ho In O O O O", "tags": "01000010101100001000110010110110011101110110101010101000111111100011011021212121222121112212122222112212122111122221211112211211211122221111122111111111111111111111", "positions_angstrom": [[1.927, 1.31, 7.628], [7.867, 9.298, 13.406], [3.949, 4.829, 5.857], [0.362, 1.265, 5.507], [1.901, 1.433, 5.995], [4.692, 8.739, 5.373], [8.538, 5.859, 11.822], [2.369, 4.428, 5.987], [9.74, 2.901, 11.43], [0.579, 6.617, 7.431], [9.328, 4.017, 13.624], [7.295, 6.15, 10.828], [9.398, 4.539, 7.208], [5.057, 4.369, 8.058], [8.849, 8.543, 6.053], [2.846, 0.21, 5.481], [0.547, 9.421, 12.151], [0.757, 1.27, 8.745], [10.086, 7.746, 5.332], [2.122, 8.178, 5.852], [8.799, 10.322, 11.118], [10.116, 6.532, 13.84], [7.41, 8.107, 5.42], [7.438, 3.297, 8.433], [5.273, 2.674, 10.093], [5.612, 6.641, 6.667], [4.891, 7.82, 9.369], [3.454, 6.411, 10.937], [5.364, 5.053, 6.627], [1.522, 4.614, 11.419], [2.708, 1.228, 12.926], [6.166, 9.104, 7.491], [8.04, 3.655, 6.956], [1.606, 2.2, 12.246], [3.968, 4.525, 12.708], [9.304, 7.298, 8.991], [9.86, 1.13, 7.94], [8.636, 2.929, 12.616], [3.492, 0.579, 11.636], [0.957, 2.676, 9.607], [2.357, 2.89, 5.434], [7.837, 7.093, 9.646], [8.849, 5.568, 13.39], [6.804, 4.389, 6.146], [0.839, 3.133, 11.17], [1.598, 4.3, 7.443], [1.752, 7.964, 15.385], [5.981, 8.136, 6.183], [6.243, 0.364, 12.001], [1.528, 5.65, 5.232], [4.862, 10.297, 11.284], [9.491, 1.085, 6.353], [6.056, 3.737, 9.192], [8.904, 10.156, 5.901], [3.611, 9.394, 7.679], [0.962, 7.053, 5.914], [4.052, 1.967, 13.55], [10.145, 8.297, 9.931], [10.028, 5.767, 9.278], [0.728, 0.124, 9.871], [6.532, 4.907, 10.198], [7.824, 10.518, 12.409], [4.712, 7.422, 10.916], [8.875, 8.168, 7.627], [4.966, 9.235, 8.57], [0.256, 5.11, 7.946], [6.086, 6.905, 11.62], [2.816, 5.419, 12.07], [3.306, 9.262, 6.079], [10.276, 9.661, 10.768], [5.135, 10.366, 9.691], [8.444, 2.309, 6.133], [2.173, 6.13, 23.174], [2.171, -0.272, 19.583], [2.169, 0.881, 23.176], [5.787, 7.54, 18.74], [5.671, 8.57, 23.232], [9.187, 2.2, 19.295], [3.918, 0.92, 21.222], [7.465, 5.044, 17.546], [9.172, 4.759, 21.702], [3.922, 2.173, 22.806], [0.422, 7.422, 22.804], [9.078, 3.627, 17.816], [7.42, 7.423, 22.804], [0.464, 7.881, 17.652], [0.238, 6.441, 19.13], [9.316, -0.283, 19.47], [7.42, 0.923, 21.221], [0.422, 2.172, 22.805], [0.473, 1.248, 19.127], [2.172, 8.57, 23.236], [8.956, 7.529, 19.043], [0.423, 3.644, 21.416], [0.417, 0.921, 21.22], [2.172, 3.322, 23.234], [9.17, 6.127, 23.174], [7.419, 6.172, 21.219], [-0.226, 5.3, 17.536], [2.141, 8.938, 17.947], [5.67, 6.129, 23.174], [9.172, 3.318, 23.227], [2.449, 6.442, 13.306], [2.174, 10.009, 21.707], [9.305, 9.188, 17.434], [5.671, 0.88, 23.176], [5.671, 4.759, 21.703], [7.157, 3.391, 12.36], [9.131, 4.991, 19.657], [7.384, 6.308, 19.133], [3.8, 1.058, 19.145], [7.421, 8.896, 21.416], [5.671, 10.009, 21.706], [9.172, 8.567, 23.227], [5.672, 3.321, 23.231], [7.55, 0.799, 19.139], [3.919, 6.17, 21.217], [5.625, 0.119, 19.563], [7.335, 9.698, 17.82], [3.668, 7.733, 17.365], [5.626, 5.02, 19.557], [3.921, 3.643, 21.417], [3.921, 7.421, 22.804], [5.856, 2.952, 15.646], [1.998, 0.474, 14.165], [7.422, 2.173, 22.805], [5.454, 9.052, 17.205], [5.803, 3.867, 17.396], [3.921, 8.894, 21.417], [2.231, 5.014, 19.331], [2.363, 3.731, 17.604], [3.938, 6.366, 19.008], [9.173, 10.008, 21.704], [0.425, 8.895, 21.418], [2.172, 4.758, 21.704], [7.421, 3.645, 21.415], [3.772, -0.193, 17.488], [2.503, 2.289, 16.185], [2.187, 2.275, 19.334], [2.202, 7.534, 19.408], [5.544, 7.833, 15.645], [9.172, 0.876, 23.177], [0.42, 6.17, 21.22], [5.831, 0.159, 15.814], [7.504, 1.428, 15.559], [1.145, 8.058, 13.409], [9.113, 0.108, 16.007], [4.253, 1.485, 15.566], [7.097, 2.366, 17.992], [8.418, 1.373, 13.265], [9.036, 2.755, 16.012], [3.471, 6.512, 15.436], [0.699, -0.016, 17.462], [0.49, 2.757, 17.617], [7.375, 7.839, 14.688], [5.202, 3.048, 12.094], [4.308, 2.676, 18.092], [4.198, 5.172, 17.28], [0.462, 1.41, 15.71], [0.193, 6.462, 15.879], [4.466, 8.791, 11.77], [1.935, 5.17, 16.147], [8.884, 7.759, 16.119], [7.558, 5.882, 14.273]]}, "notes_on_the_results": {"known_limit": "Where our DFT code holds a lanthanide's 4f shell in the core, it uses pslibrary's PAW files with an added f projector. That projector was set by agreement with VASP, so a repeat in VASP isn't wholly independent. "}, "run_times": ["melt and quench of 2 cells with the learned potential PET-MAD, 64 runs (164 atoms): 1,989 to 6,169 s each on 4 vCPUs (AMD EPYC, Intel Xeon).", "r²SCAN relaxation in our DFT code, 128 runs (164 atoms): 141 to 1,187 s each on 16 vCPUs (AMD EPYC, Intel Xeon).", "HSE06 single point in our DFT code, 4 runs (164 atoms): 423 to 1,317 s each on 16 vCPUs (AMD EPYC, Intel Xeon)."]}